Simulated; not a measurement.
{"formula": "Ni3Zn7", "space_group": "C2/m", "property": "relaxed structure and formation energy", "method": {"name": "r²SCAN", "program": "dft", "known_error": "On alloys and other crystals with few anions or none in our tests, it missed measured formation enthalpies by 0.05 eV per atom and volumes by 1.5% on average. Its competing phases and elements may have used any of our builds. Put on one zero, their energies agreed within 0.13 meV per atom in nine of ten, but about one magnetic run in fifty ended in another state."}, "notes": ["A learned potential took the relaxation's first steps, and DFT finished it. No distortion of lower symmetry was looked for, except any that an order of spins or orbitals brings, so the crystal may be unstable against one.", "The hull is built from a list of measured and predicted phases of these elements, in the same method. Most of those were relaxed by a learned potential and then loosely by DFT, which in a few left the potential's cell as it was.", "In our tests the cohesive energies of 22 transition metals missed by 0.4 eV per atom on average, and a compound carries its elements' errors in proportion.", "The states at the Fermi level are averaged over about 0.1 eV.", "A label such as Ni1 counts that element's sites, in the structure's order.", "The formation energy is relative to ferromagnetic fcc Ni and hcp Zn.", "Our list of phases has no other structure of this formula, so none was compared."], "structure": {"cell": {"a": 13.255, "b": 3.74, "c": 5.14, "beta": 103.44}, "sites": [["Ni", "2a", 0, 0, 0], ["Ni", "4i", 0.1945, 0, 0.6095], ["Zn", "2c", 0, 0, 0.5], ["Zn", "4i", 0.2023, 0, 0.1213], ["Zn", "4i", 0.3924, 0, 0.6856], ["Zn", "4i", 0.4013, 0, 0.1891]], "relaxed_in": "r²SCAN", "before_relaxation": {"source": "a calculated one from the Alexandria database", "space_group": "C2/m", "cell": {"a": 13.567, "b": 3.777, "c": 5.222, "beta": 103.64}, "sites": [["Ni", "2a", 0, 0, 0], ["Ni", "4i", 0.1941, 0, 0.6091], ["Zn", "2c", 0, 0, 0.5], ["Zn", "4i", 0.2026, 0, 0.1214], ["Zn", "4i", 0.3921, 0, 0.686], ["Zn", "4i", 0.4011, 0, 0.1891]]}}, "values": {"formation_energy_eV_per_atom": -0.176, "energy_above_hull_meV_per_atom": 38, "cohesive_energy_eV_per_atom": 2.6, "band_gap_eV": 0.0, "states_at_fermi_level_per_eV_per_atom": 0.38, "unenhanced_sommerfeld_coefficient_mJ_per_K2_per_mol_of_atoms": 0.89, "density_g_per_cm3": 8.49, "volume_Å3_per_atom": 12.39, "magnetic_order": "none", "dimensions_of_bonding": 3, "is_polar": false, "nearest_neighbours_Å": {"Ni–Zn": 2.51, "Zn–Zn": 2.56}, "neighbours": {"Ni1": "12 Zn at 2.57 to 2.66 Å [cuboctahedron]", "Ni2": "10 Zn at 2.51 to 2.61 Å and 2 Ni at 2.78 Å [cuboctahedron]", "Zn1": "4 Ni (2 at 2.51 and 2 at 2.57 Å) and 8 Zn (4 at 2.61 and 4 at 2.66 Å) [cuboctahedron]", "Zn2": "5 Ni (2 at 2.53, 1 at 2.54 and 2 at 2.61 Å) and 7 Zn (3 at 2.58, 2 at 2.63 and 2 at 2.72 Å) [cuboctahedron]", "Zn3": "5 Ni (2 at 2.51, 1 at 2.56 and 2 at 2.66 Å) and 7 Zn (1 at 2.56, 3 at 2.58 and 3 at 2.66 Å) [cuboctahedron]", "Zn4": "8 Zn at 2.56 to 2.66 Å and 4 Ni (2 at 2.60 and 2 at 2.61 Å) [cuboctahedron]"}, "lowest_mixture_of_other_formulas": [{"formula": "Ni16Zn53", "space_group": "Cmce", "share_of_atoms": 0.746, "formation_energy_eV_per_atom": -0.201, "structure_is_from": "the Materials Project"}, {"formula": "NiZn", "space_group": "P4/mmm", "share_of_atoms": 0.254, "formation_energy_eV_per_atom": -0.254, "structure_is_from": "the Materials Project"}], "energy_above_that_mixture_meV_per_atom": 38}, "notes_on_the_results": {"notes": ["The relaxed crystal is itself among the listed phases, one from Alexandria.", "No lower state came from starting with parallel or opposed spins."]}, "run_times": {"relaxation_and_ground_state": ["The learned potential PET-OMat, first guess at the structure, which DFT may not use (10 atoms): 10 s on 4 vCPUs (AMD EPYC).", "r²SCAN single point, 3 runs (10 atoms): from 11 s (280 k-points, light settings) to 15 s (80 k-points, spin-polarised) on 4 vCPUs (AMD EPYC), summing to 39 s.", "r²SCAN single point, 9 runs: from 8 s (10 atoms, 280 k-points, spin-polarised, light settings) to 15 s (20 atoms, 144 k-points, spin-polarised, light settings) on 16 vCPUs (AMD EPYC), summing to 94 s.", "r²SCAN relaxation, 2 runs (10 atoms): 12 s (315 k-points, 8 steps) and 17 s (768 k-points, 4 steps) on 16 vCPUs (AMD EPYC).", "r²SCAN single point with band energies (10 atoms, 405 k-points, bands at 488 k-points): 16 s on 16 vCPUs (AMD EPYC).", "Together these used 40 vCPU-minutes."]}}